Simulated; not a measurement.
{"formula": "Ga3AlSb4", "space_group": "P-43m", "property": "core-level shift in X-ray photoemission", "of": {"line": "Al 2p", "reference": "aluminium, in space group 225"}, "method": {"name": "r²SCAN without spin–orbit coupling, with a core electron taken out of one atom in a supercell of 32 atoms, and the valence electrons relaxed (ΔSCF). Our own script subtracts the reference crystal's result", "program": "VASP 6.6.1, with our DFT code and pydefect 0.10.1 for a charged supercell's images", "known_error": "In our tests on 31 lines of mostly covalent crystals with a gap and no oxygen or halogen, it missed the measured shifts by 0.3 eV on average, usually too high, and by about 0.9 in diamond, AlN and ZnS, while in ionic oxides most shifts were about 1 eV too high."}, "notes": ["The hole leaves the supercell charged. The screening part includes a correction of +0.16 eV for its periodic images, with the electrons' permittivity of 13.6 that our DFT code gives in r²SCAN.", "Counted from the valence band's top, as the known error's measurements of such crystals are too, a shift tells as much of that top as of the atom's charge. Counted from the Fermi level, as most spectra are, the line would lie higher by up to that top's real distance from the conduction band. The top is r²SCAN's, whose error differs between kinds of state, so a small shift between two crystals with unlike tops may be the functional's.", "If the valence band's top is mainly of the p states of Sb, spin–orbit coupling would raise it, and the shift with it, by tenths of an eV.", "A positive shift is a higher binding energy than the reference's. The initial-state part is from the level's depth in the ground state, and the screening part is positive where the hole is screened less well than in the reference. Satellites, vibrations and surfaces are left out.", "The level's depth is from the crystal's own cell, and the screening part from two runs of the supercell with the same settings, with the hole and without. There the hole's atom is a species of its own, and the others may have softer PAW files.", "The reference was calculated at its measured structure.", "The remaining notes are on the crystal's structure and ground state.", "Without spin–orbit coupling, a narrow gap in r²SCAN+rVV10 of a compound of Sb, Te, Hg or Tl can be too wide as well as too narrow.", "With spin–orbit coupling a gap in r²SCAN+rVV10 is usually too narrow, so it needn't be nearer the real one than the gap without."], "values": {"binding_energy_from_the_valence_band_top_eV": 72.93, "binding_energy_shift_eV": 0.23, "initial_state_part_eV": -0.09, "screening_part_eV": 0.32, "counted_from": "the valence band's top", "reference_counted_from": "the Fermi level"}, "structure": {"cell": {"a": 6.119}, "sites": [["Ga", "3c", 0, 0.5, 0.5], ["Al", "1a", 0, 0, 0], ["Sb", "4e", 0.2507, 0.2507, 0.2507]], "relaxed_in": "r²SCAN+rVV10", "starting_structure": "an ordered model of a disordered alloy, made by putting other elements into a structure from the Materials Project or the Crystallography Open Database and relaxing it with the learned potential PET-OMat"}, "ground_state": {"method": "r²SCAN+rVV10", "program": "our DFT code", "energy_above_hull_meV_per_atom": 2, "magnetic_order": "none"}, "run_times": {"this_property": ["Our DFT code, r²SCAN DFPT permittivity and Born charges with their ground state (8 atoms, 128 k-points, further k-points of its own for the field's response): 27 s on 16 vCPUs (AMD EPYC).", "pydefect, image-charge correction: 2 s on 4 vCPUs (AMD EPYC).", "Its runs, timed or not, include those on its reference."]}}